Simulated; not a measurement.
{"formula": "LaAuSn", "space_group": "F-43m", "property": "Pockels effect", "method": {"name": "r²SCAN perturbation theory for χ⁽²⁾, the Raman tensors, the Born charges and the vibrations at Γ, in a clamped cell at 0 K and at low optical frequency", "program": "The DFT code, with our own scripts for combining those by Veithen, Gonze and Ghosez's formula", "known_error": "The error of these figures isn't known, since our tests against measurement counted no such run."}, "notes": ["A direction in square brackets is a lattice vector's.", "If spin–orbit coupling, which this response leaves out, makes the real gap narrower than r²SCAN's is without it, the electrons' response is probably larger, and if it closes or inverts the gap these values don't hold.", "The remaining notes are on the crystal's structure and ground state.", "The ground state's two gaps alone don't show whether spin–orbit coupling has inverted the bands.", "In an intermetallic compound, boride, carbide or silicide of a transition metal, the gap in r²SCAN can be too wide as well as too narrow.", "With spin–orbit coupling a gap in r²SCAN is usually too narrow, unless the bands are inverted, so it needn't be nearer the real one than the gap without."], "caution": "Some of these results are doubtful; see the notes after them.", "structure": {"cell": {"a": 6.967}, "sites": [["La", "4a", 0, 0, 0], ["Au", "4c", 0.25, 0.25, 0.25], ["Sn", "4b", 0.5, 0.5, 0.5]], "relaxed_in": "r²SCAN", "starting_structure": "a calculated one from the Open Quantum Materials Database"}, "values": {"largest_r_pm_per_V": null, "largest_n3r_pm_per_V": null, "largest_n3r_over_the_permittivity_along_the_field_pm_per_V": null}, "ground_state": {"method": "r²SCAN", "program": "dft", "energy_above_hull_meV_per_atom": 0, "magnetic_order": "none"}, "notes_on_the_results": {"notes": ["This run failed a check, so its figures are only in these notes, as calculated, and aren't given as values. In r²SCAN the gap is only 0.26 eV, under our limit of 0.3 eV, below which a response of third order may be far off. In r²SCAN the least direct gap is only 0.36 eV, under our limit of 0.7 eV, below which a response of third order depends strongly on the gap, and may not be converged.", "The electrons' response keeps r²SCAN's own gap, which is about 0.3 eV on its k-mesh, though a mesh can miss the band edges. The cell is clamped, as above its acoustic resonances, so the part that a piezoelectric strain adds is left out.", "r in pm/V, with its electrons' and its ions' parts in brackets, and x, y and z along a, b and c: r₄₁ = +7.85 (+7.63, +0.22), and symmetry gives the rest.", "The largest coefficient for any polarisation of the light and direction of the field is 9.07 pm/V, for light polarised along [111] and a field along [111]. The clamped permittivity along that field is 26.1.", "Of that coefficient, taken as positive, the electrons give +8.81 pm/V and the ions +0.26. The ions' largest part comes from the vibration at 136 cm⁻¹ (+0.29 pm/V, with its kinetic energy 62% on La and 33% on Sn).", "The electrons' refractive index n at low frequency is 5.067. A field E changes the refractive index n by −n³rE/2.", "The product n³r reaches 1180 pm/V, for about the same light and field as r.", "The ratio of n³r to the clamped permittivity along the field reaches 45.1 pm/V, for about the same light and field as r."]}, "run_times": {"this_property": ["r²SCAN DFPT Raman tensors and χ⁽²⁾ with their ground state (3 atoms, 5×5×5 k-mesh, 9×9×9 k-mesh for the density and further k-points of its own for the field's response): 2.6 min on 16 vCPUs (AMD EPYC).", "r²SCAN DFPT Γ-point phonons, permittivity and Born charges with their ground state (3 atoms, 432 k-points, 22×22×22 k-mesh for the density and further k-points of its own for the field's response): 43 s on 4 vCPUs (AMD EPYC).", "Together these used 45 vCPU-minutes."]}}